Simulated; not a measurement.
{"formula": "Th2S3", "space_group": "Pnma", "property": "magnetic moments under pressure", "method": {"name": "r²SCAN, from cells of slightly less and more volume with the shape and atoms relaxed, at 0 K", "program": "dft", "known_error": "In our tests of r²SCAN on three strongly magnetic metals, the net moment's fall with pressure was within 12% of the measured one in two of them, but three times too small in YFe₂, and in 29 crystals whose d ln m/d ln V was 1 or more, another meta-GGA found no magnetic order in half, and typically differed by a factor of two in the rest."}, "notes": ["The values leave out spin–orbit coupling."], "caution": "Some of these results are doubtful; see the notes after them.", "structure": {"cell": {"a": 10.877, "b": 3.932, "c": 10.982}, "sites": [["Th", "4c", 0.0186, 0.25, 0.1836], ["Th", "4c", 0.1955, 0.25, 0.5142], ["S", "4c", 0.1243, 0.25, 0.9444], ["S", "4c", 0.2812, 0.25, 0.2021], ["S", "4c", 0.447, 0.25, 0.8763]], "relaxed_in": "r²SCAN", "starting_structure": "a calculated one from the Materials Project"}, "values": {"log_moment_slope_with_log_volume": null, "hydrostatic_bulk_modulus_GPa": 96.3}, "ground_state": {"method": "r²SCAN", "program": "dft", "energy_above_hull_meV_per_atom": 0, "magnetic_order": "ferromagnetic", "kind_of_order_is_decided_in_this_method": false}, "notes_on_the_results": {"notes": ["With 2% less and more volume (steps of 0.02 in ln V), and the shape and atoms relaxed, in the same magnetic order, the pressure changes by +2.01 and −1.84 GPa, which is a bulk modulus of 96.3 GPa. Each 1% of volume changes a by 0.22%, b by 0.22% and c by 0.55%.", "The integral of the spin density's size, which is 0.06 μB per atom, changes by −0.43% when squeezed and by −0.33% when stretched. Those make no single slope, as where the spin state changes. The squeezed side alone gives a d ln m/d ln V of 0.22 and the stretched side −0.17, and neither counts as a result.", "The remaining notes are on the crystal's structure and ground state.", "Learned potentials relaxed some other structures of this formula and put them higher, and DFT didn't calculate them, so one may still be lower.", "The magnetic order is undecided, since the lowest states are too close to rank with confidence. DFT often gives a metal weak moments that the real one lacks, so this one's may not be real."]}, "run_times": {"this_property": ["r²SCAN relaxation in a fixed cell, 6 runs (20 atoms, 216 k-points, spin-polarised): from 81 s (3 steps) to 2.3 min (5 steps) on 16 vCPUs (AMD EPYC), summing to 11 min."]}}